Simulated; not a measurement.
{"subject": "InAs with Ge on 3.7% of the As sites (6.6×10²⁰ cm⁻³)", "series": ["Dopants on 3.7% of the As sites of InAs (6.6×10²⁰ cm⁻³)", "Ge on As in InAs"], "host": {"name": "InAs", "space_group": "F-43m", "conventional_vectors_ang": {"a": [6.082, 0.0, 0.0], "b": [0.0, 6.082, 0.0], "c": [0.0, 0.0, 6.082]}, "about": "Its lattice was relaxed beforehand in our DFT code, with r²SCAN+rVV10.", "conduction_edge_at": "Γ", "valence_edge_at": "Γ"}, "cell": {"about": "One neutral dopant in a periodic cell with the undoped lattice, so the dopants form an ordered array, all of them substitutional, with no pairs, clusters or compensating defects. It doesn't show whether so much can be dissolved, or how much of it would be active in a real sample. In particular, one neutral dopant can't form a negative DX centre by taking another's electron.", "formula": "In27As26Ge", "nearest_dopants_apart_ang": 12.9, "vectors_ang": [[0.0, 9.123, 9.123], [9.123, 0.0, 9.123], [9.123, 9.123, 0.0]]}, "structure": {"method": "r²SCAN in VASP 6.6.1 (our patched build), on a k-mesh of 3×3×3, through Γ, with our own optimiser. PBEsol first relaxed 6 starts with no symmetry in a cell of 64 atoms: the dopant on its site, with its neighbours moved out or in, with a bond broken in either of two ways, and shaken. r²SCAN then relaxed the lowest few there, each with the symmetry that it nearly had, and the best once more with no symmetry and a bond stretched. The lowest, and up to three others that might be lower at this concentration, were then relaxed in this cell. A form with less symmetry is taken only if it's lower by about 0.03 eV. In r²SCAN, a dopant whose valence differs from the replaced atom's began with a moment, and unless one is given lost it, or was lower without it. A hybrid's own relaxation, which wasn't run, might trap a carrier that this leaves free.", "site": "As site, beside 4 In", "point_group": "-43m", "keeps_the_site's_symmetry": true, "dopant's_move_ang": 0.0, "bonds_ang": ["In 2.589", "In 2.589", "In 2.589", "In 2.589"], "the_replaced_atom's_bonds_ang": ["In 2.634", "In 2.634", "In 2.634", "In 2.634"], "atoms_near_the_dopant_ang": ["Ge 0.000 0.000 0.000", "In -1.495 1.495 1.495", "In 1.495 -1.495 1.495", "In -1.495 -1.495 -1.495", "In 1.495 1.495 -1.495"]}, "lattice_strain": {"method": "r²SCAN in VASP 6.6.1 (our patched build): the doped cell's stress, less the undoped cell's and corrected for the plane waves' cutoff and the forces left on its atoms, over the host's stiffness. This is the strain that would free the cell, to first order, averaged over the dopant's orientations. It includes the free carriers' own effect. The bands below are at the undoped lattice, and the gap's further change is the undoped host's under this strain, in r²SCAN.", "known_error": "Against measured lattices, for 17 dopants in Si, Ge, diamond, GaAs, GaSb and two oxides, the median error in the strain over the dopants' density was 0.25 Å³, or 9%, with every sign right, which passed our check. In those oxides, Nb's in SrTiO₃ was 1% too large, and Sn's in In₂O₃ 37% too small. It has no layered host.", "mean_linear_strain_percent": 0.021, "linear_strain_over_the_dopants'_density_ang3": 0.32, "gap's_further_change_eV": -0.003}, "bands": {"method": "Each method is a self-consistent run in VASP 6.6.1 (our patched build) on the structure above, with a Gaussian smearing of 0.08 eV and no spin–orbit coupling. Our own script unfolds its orbitals by projecting them on the host's Bloch states. A doped cell's band edge is where most of the weight of the host's edge state has gone, so the dopant's own states may lie in the gap beyond it. Where the dopant splits degenerate states, an edge or valley is the mean of those that fold onto one k-point of the cell. Changes are from the same cell with no dopant, and an edge's own shift is against the mean potential at the cores of the host's atoms beyond the dopant's neighbours. A share on an atom is that of the weight within all the atoms' spheres. Carriers count as free where over half of their orbital (or 35%, if that gives a whole number of them) lies on the host's few states nearest the edge, or nearly all on its nearest dozen, and the edge itself holds some. Two filled orbitals that share one such state evenly count as one. The plane waves reach 430 eV, with the PAW files As_GW, Ge_d_GW and In_d_GW. The undoped host's Fermi surface for that many carriers comes from fine k-meshes of its primitive cell, in the same method, at 0 K, and gives the rigid bands' values. The unfolded band's shift and slope at 4 pairs of k-points then give the values with the dopant, and those with the same carriers in a uniform background in its place. Those points lie away from the array's Bragg planes, on HSE06's surface for the nearest of 0.5, 1, 2 or 3 carriers in the cell. An ordered array also slows an orbital just by mixing in the host's states that it folds nearby, as a random alloy wouldn't. So the slope is divided by that which the same mixture of up to 14 of the nearest would have in the rigid bands. The Fermi level and the edges keep the array's repulsion between those states, except among nearly level ones, whose mean is taken. The optical mass is ne²/ε₀ωp², with ωp unscreened, so a measured plasma edge lies lower by about √ε∞. It has no enhancement by phonons. None of these functionals has the carriers' dynamical screening, which narrows a real doped crystal's gap, and only the hybrid has part of their exchange. The absorption edge is the lowest vertical transition that the carriers don't block, whether or not it's allowed, with no excitons or band tails. The band that holds no carriers is taken to shift as its edge does.", "known_error": "The masses missed our check against measured plasma energies: for 10 pairs of host and dopant, HSE06's median error was 32%, and the meta-GGAs' 19 to 34%. In HSE06, Mo in In₂O₃ got no mass, and counts as a miss. P in Ge was within 1%, Sn in In₂O₃ about 10% too light, C in GaAs 45% too heavy, and Nb in SrTiO₃ 65% too light. Two labs' masses for Al in ZnO themselves differ by a factor of 1.8. The rise of the absorption edge, or of the Fermi level over the valence edge, missed our check: for 10 donors in oxides and GaN, HSE06's was always above the measured one, by a median of 0.24 eV, or 82%, and the meta-GGAs' by 0.23 to 0.29 eV. It had the right order in 39 of the 41 pairs of one lab's samples that differ by over 0.05 eV. The gap's narrowing by carriers missed our check: for Si in β-Ga₂O₃ and Zn in GaAs, HSE06 gave only about 12% of that inferred from measurements, and the meta-GGAs about 5%. In our tests on F in ZnO and Al in Si, a cutoff of 620 eV with finer grids moved the meta-GGAs' change of gap, Fermi level and mass by at most 1%. For Al in 54 atoms of Si, a finer k-mesh moved HSE06's by 3%, 1% and under 1%. The array's shape matters. For 147 dopants in two shapes of cell, scaled to one concentration, r²SCAN's change of gap differed by a median of 0.012 eV (28% of it), and for one in ten by over 0.04 eV, or more than its own size. Between two shapes of cell, for 120 donors and acceptors in r²SCAN, the dopant's effect on the Fermi level differed by a median of 0.006 eV (2% of its depth), and for one in ten by over 0.04 eV (9%). Its effect on the mass differed by under 4% of the mass for nine in ten. ", "HSE06, a screened hybrid": {"k_mesh": "2×2×2, through Γ", "spin": "It was run without spin.", "outcome": "Each dopant gives 1 free hole to the host's valence band, or 6.6×10²⁰ cm⁻³.", "undoped_gap_eV": 0.399, "gap_change_eV": -0.094, "conduction_edge": {"shift_eV": 0.085, "weight_kept_percent": 98, "on_the_dopant_percent": 1.6}, "valence_edge": {"shift_eV": 0.179, "weight_kept_percent": 88, "on_the_dopant_percent": 9.7, "split_between": [{"shift_eV": -0.449, "weight_percent": 12}, {"shift_eV": 0.179, "weight_percent": 87}]}, "free_holes": {"with_the_dopant": {"fermi_level_below_the_valence_edge_eV": 0.214, "fermi_level_below_the_conduction_edge_eV": 0.519, "absorption_edge's_rise_eV": 0.313, "optical_mass_in_electron_masses": 0.445, "unscreened_plasma_energy_eV": 1.43}, "undoped_in_a_uniform_background": {"gap_change_eV": -0.012, "fermi_level_below_the_valence_edge_eV": 0.218, "absorption_edge's_rise_eV": 0.399, "optical_mass_in_electron_masses": 0.446, "unscreened_plasma_energy_eV": 1.43}, "undoped_with_rigid_bands": {"fermi_level_below_the_valence_edge_eV": 0.212, "absorption_edge's_rise_eV": 0.405, "optical_mass_in_electron_masses": 0.449, "unscreened_plasma_energy_eV": 1.42, "states_at_the_fermi_level_per_eV_cm3": 4.8e+21}}, "band_at_the_fermi_surface": {"slope_over_the_undoped_band's": 1.01, "at_each_pair_of_k_points": [1.0, 1.01, 1.01, 1.01], "with_only_the_seven_nearest_put_down_to_the_array": 0.98, "with_the_array's_own_slowing": 0.88, "weight_kept_percent": 83, "on_the_dopant_percent": 10.0, "mostly_in_its_shell": "p", "on_the_replaced_atom_when_undoped_percent": 2.7}}, "r²SCAN, a meta-GGA": {"k_mesh": "6×6×6, through Γ", "spin": "It was run without spin.", "outcome": "Each dopant gives 1 free hole to the host's valence band, or 6.6×10²⁰ cm⁻³.", "gap_change_eV": -0.061, "conduction_edge": {"shift_eV": 0.083, "weight_kept_percent": 98, "on_the_dopant_percent": 1.4}, "valence_edge": {"shift_eV": 0.144, "weight_kept_percent": 88, "on_the_dopant_percent": 9.3, "split_between": [{"shift_eV": -0.437, "weight_percent": 11}, {"shift_eV": 0.144, "weight_percent": 88}]}, "free_holes": {"with_the_dopant": {"fermi_level_below_the_valence_edge_eV": 0.2, "fermi_level_below_the_conduction_edge_eV": 0.273, "absorption_edge's_rise_eV": 0.33, "optical_mass_in_electron_masses": 0.47, "unscreened_plasma_energy_eV": 1.39}, "undoped_in_a_uniform_background": {"gap_change_eV": 0.012, "fermi_level_below_the_valence_edge_eV": 0.203, "absorption_edge's_rise_eV": 0.406, "optical_mass_in_electron_masses": 0.473, "unscreened_plasma_energy_eV": 1.39}, "undoped_with_rigid_bands": {"fermi_level_below_the_valence_edge_eV": 0.203, "absorption_edge's_rise_eV": 0.395, "optical_mass_in_electron_masses": 0.469, "unscreened_plasma_energy_eV": 1.39, "states_at_the_fermi_level_per_eV_cm3": 5e+21}, "rigid_bands'_change_with_spin_orbit_coupling": {"fermi_level's_depth_eV": 0.097, "optical_mass_percent": 25}}, "band_at_the_fermi_surface": {"slope_over_the_undoped_band's": 1.0, "at_each_pair_of_k_points": [0.99, 1.0, 1.0, 1.0], "with_only_the_seven_nearest_put_down_to_the_array": 0.97, "with_the_array's_own_slowing": 0.88, "weight_kept_percent": 84, "on_the_dopant_percent": 10.0, "mostly_in_its_shell": "p", "on_the_replaced_atom_when_undoped_percent": 2.7}}, "TASK, a meta-GGA made for band gaps": {"k_mesh": "6×6×6, through Γ", "spin": "It was run without spin.", "outcome": "Each dopant gives 1 free hole to the host's valence band, or 6.6×10²⁰ cm⁻³.", "gap_change_eV": -0.074, "conduction_edge": {"shift_eV": 0.085, "weight_kept_percent": 98, "on_the_dopant_percent": 1.6}, "valence_edge": {"shift_eV": 0.159, "weight_kept_percent": 88, "on_the_dopant_percent": 9.8, "split_between": [{"shift_eV": -0.456, "weight_percent": 11}, {"shift_eV": 0.159, "weight_percent": 88}]}, "free_holes": {"with_the_dopant": {"fermi_level_below_the_valence_edge_eV": 0.204, "fermi_level_below_the_conduction_edge_eV": 0.804, "absorption_edge's_rise_eV": 0.312, "optical_mass_in_electron_masses": 0.458, "unscreened_plasma_energy_eV": 1.41}, "undoped_in_a_uniform_background": {"gap_change_eV": 0.014, "fermi_level_below_the_valence_edge_eV": 0.209, "absorption_edge's_rise_eV": 0.405, "optical_mass_in_electron_masses": 0.459, "unscreened_plasma_energy_eV": 1.41}, "undoped_with_rigid_bands": {"fermi_level_below_the_valence_edge_eV": 0.21, "absorption_edge's_rise_eV": 0.391, "optical_mass_in_electron_masses": 0.456, "unscreened_plasma_energy_eV": 1.41, "states_at_the_fermi_level_per_eV_cm3": 4.9e+21}}, "band_at_the_fermi_surface": {"slope_over_the_undoped_band's": 1.0, "at_each_pair_of_k_points": [0.98, 1.0, 1.0, 1.0], "with_only_the_seven_nearest_put_down_to_the_array": 0.96, "with_the_array's_own_slowing": 0.87, "weight_kept_percent": 83, "on_the_dopant_percent": 11.0, "mostly_in_its_shell": "p", "on_the_replaced_atom_when_undoped_percent": 2.8}}, "LAK, a meta-GGA made for gaps and bonding": {"k_mesh": "6×6×6, through Γ", "spin": "It was run without spin.", "outcome": "Each dopant gives 1 free hole to the host's valence band, or 6.6×10²⁰ cm⁻³.", "gap_change_eV": -0.08, "conduction_edge": {"shift_eV": 0.08, "weight_kept_percent": 98, "on_the_dopant_percent": 1.4}, "valence_edge": {"shift_eV": 0.16, "weight_kept_percent": 86, "on_the_dopant_percent": 10.0, "split_between": [{"shift_eV": -0.407, "weight_percent": 13}, {"shift_eV": 0.16, "weight_percent": 86}]}, "free_holes": {"with_the_dopant": {"fermi_level_below_the_valence_edge_eV": 0.191, "fermi_level_below_the_conduction_edge_eV": 0.703, "absorption_edge's_rise_eV": 0.284, "optical_mass_in_electron_masses": 0.488, "unscreened_plasma_energy_eV": 1.36}, "undoped_in_a_uniform_background": {"gap_change_eV": 0.006, "fermi_level_below_the_valence_edge_eV": 0.195, "absorption_edge's_rise_eV": 0.374, "optical_mass_in_electron_masses": 0.488, "unscreened_plasma_energy_eV": 1.36}, "undoped_with_rigid_bands": {"fermi_level_below_the_valence_edge_eV": 0.196, "absorption_edge's_rise_eV": 0.369, "optical_mass_in_electron_masses": 0.486, "unscreened_plasma_energy_eV": 1.37, "states_at_the_fermi_level_per_eV_cm3": 5.2e+21}}, "band_at_the_fermi_surface": {"slope_over_the_undoped_band's": 0.99, "at_each_pair_of_k_points": [0.98, 1.0, 1.0, 1.0], "with_only_the_seven_nearest_put_down_to_the_array": 0.96, "with_the_array's_own_slowing": 0.85, "weight_kept_percent": 81, "on_the_dopant_percent": 11.0, "mostly_in_its_shell": "p", "on_the_replaced_atom_when_undoped_percent": 2.7}}}, "run_times": ["PBEsol relaxation of a doped cell in VASP, 6 runs (64 atoms): 142 to 288 s each on 16 vCPUs (AMD EPYC, Intel Xeon).", "r²SCAN relaxation of a doped cell in VASP, 4 runs (54 to 64 atoms): 717 to 5,848 s each on 32 vCPUs (AMD EPYC).", "r²SCAN bands of the doped cell in VASP (54 atoms): 2,291 s on 32 vCPUs (AMD EPYC).", "r²SCAN stress of the doped cell in VASP (54 atoms): 4,039 s on 32 vCPUs (AMD EPYC).", "r²SCAN stress of the undoped cell in VASP (54 atoms): 4,797 s on 32 vCPUs (AMD EPYC).", "r²SCAN bands of the undoped cell in VASP (54 atoms): 2,771 s on 32 vCPUs (AMD EPYC).", "r²SCAN bands of the undoped cell with carriers in a uniform background in VASP (54 atoms): 1,650 s on 32 vCPUs (AMD EPYC).", "TASK bands of the doped cell in VASP (54 atoms): 1,842 s on 32 vCPUs (AMD EPYC).", "TASK bands of the undoped cell in VASP (54 atoms): 1,751 s on 32 vCPUs (AMD EPYC).", "TASK bands of the undoped cell with carriers in a uniform background in VASP (54 atoms): 1,396 s on 32 vCPUs (Intel Xeon).", "LAK bands of the doped cell in VASP (54 atoms): 1,789 s on 32 vCPUs (AMD EPYC).", "LAK bands of the undoped cell in VASP (54 atoms): 2,102 s on 32 vCPUs (AMD EPYC).", "LAK bands of the undoped cell with carriers in a uniform background in VASP (54 atoms): 2,683 s on 32 vCPUs (AMD EPYC).", "HSE06 bands of the doped cell in VASP (54 atoms): 14,209 s on 32 vCPUs (AMD EPYC).", "HSE06 bands of the undoped cell in VASP (54 atoms): 12,033 s on 32 vCPUs (AMD EPYC).", "HSE06 bands of the undoped cell with carriers in a uniform background in VASP (54 atoms): 8,937 s on 32 vCPUs (Intel Xeon)."]}